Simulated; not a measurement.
{"formula": "Na2PdH4", "space_group": "I4/mmm", "property": "spin–orbit splittings at the band edges", "method": {"name": "r²SCAN with spin–orbit coupling", "program": "our DFT code", "known_error": "In our tests on 11 semiconductors with no atom heavier than tellurium, r²SCAN's split-off energies were typically 5% under the measured ones (in Carrier and Wei, arXiv:cond-mat/0403409), while its gaps are usually too narrow, and its spin splittings have had only one test against measurement (Sakano et al., arXiv:1205.3005)."}, "notes": ["The bands, and so the gap, were made self-consistent with spin–orbit coupling, with no atom moved.", "The crystal has an inversion, which with time reversal keeps every level twofold, so no band's spins are split.", "Coordinates of k are in the reciprocal axes of the conventional cell.", "The remaining notes are on the crystal's structure and ground state.", "The gap in r²SCAN is typically 20 to 30% too narrow, by our tests."], "values": {"r²SCAN_gap_without_the_coupling_eV": 2.53, "r²SCAN_gap_with_the_coupling_eV": 2.5, "valence_top_at": "zone-boundary point k = (0, 0, 1)", "conduction_bottom_at": "zone-boundary point k = (0.5, 0.5, 0.5)", "valence_spin_splitting_meV": 0, "valence_spin_splitting_coefficient_α_eV_Å": 0, "conduction_spin_splitting_meV": 0, "conduction_spin_splitting_coefficient_α_eV_Å": 0}, "structure": {"cell": {"a": 5.274, "c": 6.511}, "sites": [["Na", "4d", 0, 0.5, 0.25], ["Pd", "2a", 0, 0, 0], ["H", "8h", 0.22, 0.22, 0]], "relaxed_in": "r²SCAN", "starting_structure": "a calculated one from the Materials Project"}, "ground_state": {"method": "r²SCAN", "program": "our DFT code", "energy_above_hull_meV_per_atom": 0, "magnetic_order": "none"}, "repeats": [{"of": "a study of the band edges with spin–orbit coupling", "report": ["VASP calculated the crystal again in r²SCAN with spin–orbit coupling, self-consistently and with no atom moved. VASP's levels were taken at the k-points of our DFT code's edges. The bands without the coupling are our DFT code's.", "Band gap with the coupling: 2.50 eV, indirect, from the zone-boundary point k = (0, 0, 1) to the zone-boundary point k = (0.5, 0.5, 0.5). Here k is in the reciprocal axes of the conventional cell.", "Without the coupling, neither edge is a threefold level that lies clear of the other bands, so no split-off energy is given.", "The crystal has an inversion, which with time reversal keeps every level twofold, so no band's spins are split."]}], "notes_on_the_results": {"notes": ["Without the coupling, neither edge is a threefold level that lies clear of the other bands, so no split-off energy is given."]}, "run_times": {"this_property": ["Our DFT code, r²SCAN+SOC single point with band energies (7 atoms, 5×5×5 k-mesh, with a search for the band edges over many further k-points): 3 s on 16 vCPUs (AMD EPYC)."]}}